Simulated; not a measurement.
{"formula": "Y7Ir3", "space_group": "P6_3mc", "property": "Mössbauer parameters", "of": {"nucleus": "193Ir"}, "method": {"name": "r²SCAN", "program": "dft", "known_error": "These runs use's own PAW data, which differ from the ground state's."}, "notes": ["Spin–orbit coupling is left out, which can move the gradients at and beside Ir. In our tests it moved some heavy elements' by next to nothing, and Bi's in Bi₂Se₃ by over half."], "caution": "The crystal's structure or ground state is in some doubt; see the notes after the results.", "structure": {"cell": {"a": 9.813, "c": 6.258}, "sites": [["Y", "2b", "1/3", "2/3", 0], ["Y", "6c", 0.1246, 0.8754, 0.2059], ["Y", "6c", 0.4587, 0.5413, 0.5247], ["Ir", "6c", 0.1889, 0.8111, 0.7875]], "relaxed_in": "r²SCAN", "starting_structure": "a guess, made by putting other elements into another crystal's structure, and relaxing or resizing it with learned potentials"}, "values": {"sites": {"Ir": {"isomer_shift_mm_per_s": 2.77, "quadrupole_splitting_mm_per_s": 3.32, "Vzz_1e21_V_per_m2": 20.3, "asymmetry": 0.6, "Vzz_axis": "at 51° to its shortest bond (to Y)"}}}, "ground_state": {"method": "r²SCAN", "program": "dft", "energy_above_hull_meV_per_atom": 27, "magnetic_order": "none"}, "notes_on_the_results": {"notes": ["The parameters are for atoms at rest. Velocities are for the γ ray of 73 keV. The splitting has the sign of eQVzz, for the ground level's tabulated quadrupole moment Q of +751 mb (Stone, IAEA, INDC(NDS)-0833, 2021).", "By Löwdin's projections in the DFT code, Ir's d orbitals hold 8.22 electrons, and dxy + dx²−y² − (dxz + dyz)/2 − dz² is +0.01, with z along the axis of Vzz. These counts move charge from anions to cations, so they compare only between sites with like neighbours, and to about 0.03 electron. A positive imbalance makes Vzz more positive, but uneven p orbitals, which aren't counted, often outweigh it.", "The isomer shift is against Ir metal, from the density at the nucleus by a straight line that is fitted to the measured shifts of 7 sites. So few sites make the known error itself unsure, and five of them are complex ions, which we calculated in salts of our own choice.", "The remaining notes are on the crystal's structure and ground state.", "The crystal lies 27 meV per atom above another structure of this formula, one built by analogy with a form of Pr₇Ru₃, in space group Pnma."]}, "run_times": {"this_property": ["r²SCAN single point with electric field gradients (20 atoms, 490 k-points): 3.9 min on 4 vCPUs (Intel Xeon).", "r²SCAN single point with electric field gradients on a coarser k-mesh as a check (20 atoms, 200 k-points): 90 s on 4 vCPUs (Intel Xeon).", "r²SCAN single point (20 atoms, 200 k-points): 36 s on 16 vCPUs (Intel Xeon).", "Together these used 31 vCPU-minutes."]}}